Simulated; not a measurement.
{"step": "MoCl4* + AlH3* → AlH3Cl* + MoCl3*", "face": "Mo(110)", "about": "Part of a network of reactions for the thermal atomic layer deposition of Mo on itself. The slab was cut from the crystal at rev-vdW-DF2's lattice (a = 3.149 Å), and is 6.7 Å thick, with its lowest 50% of atoms held. In rev-vdW-DF2's tests of this slab with Cl, CO and an adatom, a finer k-mesh than the energies' moved an energy of adsorption by up to 0.03 eV (1.5%), a wider cell (where the site was the same) by 0.02 eV (0.8%), and more held layers by 0.02 eV (0.9%), where the percentages are of those energies' mean size. ", "method": "Plane-wave PAW DFT in our DFT code. rev-vdW-DF2 made the structures and vibrations, from starts that learned potentials proposed, and r²SCAN+rVV10, optB88-vdW and RPBE are single points on those structures. optB88-vdW is close kin to rev-vdW-DF2, so their agreement shows little, and RPBE has no dispersion, so it binds large fragments too weakly. A star marks what is adsorbed. Each fragment is alone in its cell on a clean face, where a film that grows is crowded and rough. Energies are electronic, with no zero-point energy unless they say so. The slab is Mo64, with its lowest 32 atoms held, in a cell of 1.12 nm² by 22.5 Å, with a dipole correction. Its k-mesh is 2×2 shifted for structures and 3×3 for energies, which are extrapolated from a Gaussian smearing of 0.2 eV. Each energy had a search for lower electronic states. rev-vdW-DF2's also tested for a magnet, and the other methods have spin only where it found one. Reactants and products are each at their lowest found, and apart, from runs that aren't among those timed here. For a metal complex that any cycle doses, a whole silane, H2, O2, O3 and N2O, that is only among the forms in which it lands from the gas.", "search": "The learned potential PET-MAD began 36 scans and 80 guesses with the bonds half made, and refined the lowest.", "known_errors": ["Against 9 binding energies of H, O and small molecules on Ru, Rh and Ir, derived from measurements, the mean absolute error was 0.33 eV (29% of the mean size) in rev-vdW-DF2, 0.49 (43%) in r²SCAN+rVV10, 0.33 (29%) in optB88-vdW and 0.29 (25%) in RPBE. In rev-vdW-DF2, all of them were too strong. RPBE's error is mostly that of NH₃ and two alkanes, which it binds too weakly or not at all. In rev-vdW-DF2, 7 differences between them of over 0.2 eV (0.61 on average) were 25% off, and 100% had the right sign. So rev-vdW-DF2 missed our pass mark (0.2 eV and 25%, with differences under 50% off and 85% right in sign). Trends between faces are barely tested. No measured case had a halogen, a precursor or a large ligand, or was on Mo or a compound.", "In all 26 whole reactions that were checked against tabulated enthalpies (of metal halides, carbonyls and RuO₄), all four methods put the way from the gaseous precursor to the film too far uphill, by a mean 1.6 to 1.9 eV a molecule (47% to 57% of the mean size). Their spread doesn't show this error, and how it's shared among the steps is unknown.", "A random 162 steps were searched again on PET-MAD alone, about three times as hard and from another seed. In rev-vdW-DF2 its top was over 0.1 eV lower (about 14% of a typical barrier) in 24, and that much higher in 11. Only 10 of the lower ones were converged saddles that lead to the products, and those were at most 0.5 eV lower.", "As a test of the program alone, VASP made r²SCAN+rVV10 single points on the same structures for 1099 steps of smaller fragments without spin. Its barriers differed from our DFT code's by a mean 0.004 eV (0.6% of their mean size), and by at most 0.03."], "outcome": "Its barrier is unknown, which doesn't show that the step is slow. The search with the potential found no path from these reactants to these products.", "reaction_energy_eV": {"rev-vdW-DF2": 0.73, "r²SCAN+rVV10": 0.74, "optB88-vdW": 0.74, "RPBE": 0.26, "range": "0.48 eV, 78% of their mean size (0.01 eV without RPBE)", "signs": "agree"}, "doubts": ["Some of these results are doubtful; see the notes after them."], "notes_on_the_results": {"doubts": ["AlH3Cl* is 0.12 eV higher in rev-vdW-DF2 in the lowest pose found with no bond past the usual limit."]}, "run_times": ["a search for a fragment's poses with the learned potential PET-MAD (69 atoms): 373 s on 16 vCPUs (AMD EPYC).", "a search for a step's saddles with the learned potential PET-MAD (73 atoms): 2,206 s on 16 vCPUs (Intel Xeon)."]}